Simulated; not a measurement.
{"formula": "Hf3Ga2Al2", "space_group": "Immm", "property": "plasma frequency and Fermi velocity", "method": {"name": "r²SCAN", "program": "The DFT code and BoltzTraP2 26.3.1", "known_error": "In our tests on 28 metals, its plasma frequencies missed the measured ones by 13% in the median and were mostly too high, most of all in the magnets Fe and FeSn, at 1.7 and 2.6 times the measured."}, "notes": ["BoltzTraP2 interpolated the bands from 282 irreducible k-points. The sums over the Fermi surface are at 300 K, without spin–orbit coupling. The plasma frequency is Drude's, unscreened. All electrons are taken to have one mean free path λ, which isn't calculated. Correlations that make electrons heavier are left out."], "values": {"plasma_frequency_eV": 4.32, "rms_fermi_velocity_1e5_m_per_s": 6.71, "resistivity_times_mean_free_path_1e-16_ohm_m2": 18.0, "lowest_plasma_frequency_eV": 2.4, "highest_plasma_frequency_eV": 6.53, "resistivity_times_mean_free_path_along_best_axis_1e-16_ohm_m2": 8.12, "resistivity_times_mean_free_path_along_worst_axis_1e-16_ohm_m2": 51.1}, "structure": {"cell": {"a": 3.252, "b": 4.256, "c": 18.103}, "sites": [["Hf", "2a", 0, 0, 0], ["Hf", "4j", 0.5, 0, 0.3011], ["Ga", "4i", 0, 0, 0.4328], ["Al", "4j", 0.5, 0, 0.143]], "relaxed_in": "r²SCAN", "starting_structure": "a calculated one from the Alexandria database"}, "ground_state": {"method": "r²SCAN", "program": "dft", "energy_above_hull_meV_per_atom": 92, "magnetic_order": "none"}, "notes_on_the_results": {"notes": ["The plasma frequency is 6.53 eV along a, 2.75 along b and 2.40 along c, with a root mean square of 4.32. On their own k-mesh, these sums have 0.28 states per eV and atom at the Fermi level.", "The resistivity times λ is 8.12 × 10⁻¹⁶ Ω m² along a, 42.6 along b and 51.1 along c, with a harmonic mean of 18.0."]}, "run_times": {"this_property": ["r²SCAN single point with band energies (7 atoms, 400 k-points, bands at 120 k-points): 12 s on 4 vCPUs (AMD EPYC).", "r²SCAN single point with band energies, 2 runs (7 atoms, 400 k-points): 10 s (bands at 320 k-points) and 13 s (bands at 282 k-points) on 16 vCPUs (AMD EPYC).", "BoltzTraP2, band interpolation and Boltzmann transport, 2 runs (7 atoms, 5 bands): 6 s (120 irreducible k-points) and 7 s (282 irreducible k-points) on 4 vCPUs (Intel Xeon).", "Together these used 7.8 vCPU-minutes."]}}